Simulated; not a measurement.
{"material": "amorphous SiO₂/largely crystalline HfO₂ with an oxide layer of 75% Lu and 25% Ca", "family": "dipole layers between amorphous silica and largely crystalline hafnia", "design": {"dopant": "Ca", "codopant": "Lu", "share": 75}, "added_cations_1e14_per_cm2": {"Ca": 1.81, "Lu": 5.44}, "method": "Learned potentials made this structure. NEP89 quenched the two films, and PET-MAD relaxed them, and then, with every mass set to 25 u, melted the middle of the stack at 5000 K, held it at 3200 K for 4.5 ps, cooled it to 1400 K in 9 ps and then to 100 K, and relaxed it. r²SCAN at 500 eV (PAW, Γ point, dipole correction) then relaxed it for up to 12 steps, towards 0.12 eV/Å. Atoms tagged 0 stayed where the potentials put them, and those tagged 2 moved as one body. The undoped stacks' and crystalline oxides' values were calculated beforehand in the DFT code, with the same PAW files. A threshold shift is the vacuum step of a blank, which is the same stack with a layer of HfO₂, less this stack's.", "check_against_measurements": "This method missed its check: for six elements, differences between mean shifts were 0.32 V off, where 0.25 was allowed and predicting no change gives 0.44. That supports a large change's direction, and not its size. The other quantities are unchecked. No measured shift was compared for Ca. No measured shift was compared for Lu.", "limits": "There is no silicon channel, gate metal or fixed charge, and the layer was put at the interface by hand. The potentials have no explicit long-range electrostatics. PET-MAD's energies favour large dipoles more than r²SCAN's do, so it probably exaggerates differences between layers. The slab's free faces can set its gap. The melt's height is fixed by an assumed volume for each oxide, which the added thickness mostly repeats.", "note": "This is one small glass. Its step scatters from glass to glass by 0.6 to 1.2 V, depending on the layer, so only the mean of many is a prediction. A state's shares are as the DFT code divides it among the atoms, and another division would give other shares.", "zero_of_the_shifts": "The blank only adds HfO₂ to HfO₂, which should shift nothing, yet its vacuum step lies 0.26 ± 0.05 V from that of the stack with no layer, for an unknown cause. So the zero of these shifts is unsure by about that much, and those from the blank were mostly more negative than the measured ones.", "threshold_shift_of_all_cells_V": {"mean": -0.442, "standard_error": 0.078, "cells": 128, "mean_from_the_stack_with_no_layer": -0.178}, "r2SCAN": {"vacuum_step_hafnia_less_silica_eV": -2.38, "slab_gap_eV": 3.416, "highest_filled_state_shares": {"Si": 0.04, "O": 0.91, "Hf": 0.0, "Lu": 0.04, "Ca": 0.0}, "lowest_empty_state_shares": {"Si": 0.0, "O": 0.43, "Hf": 0.54, "Lu": 0.03, "Ca": 0.0}, "threshold_shift_V": -0.022, "largest_force_left_eV_per_angstrom": 0.116, "dopants": {"Ca": {"effective_coordination_number": 5.83, "oxygen_bond_angstrom": 2.476, "share_of_its_oxygens_on_Si": 1.0, "share_of_its_oxygens_on_Hf": 0.25}, "Lu": {"effective_coordination_number": 5.03, "oxygen_bond_angstrom": 2.182, "share_of_its_oxygens_on_Si": 0.54, "share_of_its_oxygens_on_Hf": 0.58}}, "Si_O_Si_bridges": 37, "oxygens_on_one_Si": 22, "O_O_bonds": 0}, "structure_from_the_learned_potentials": {"cell_angstrom": [10.5, 10.5, 29.0], "elements": "Si O O O O O Si Si Si O O Si O O O O Si O Si O O Si Si O O O Si O O Si O O Si Si O Si O Si O O Si Si Si O O O O O Si O O O O O O O O O Si O O O Si O Si O Si O O O Si O Hf Hf Hf O O O O O O O O O O O O Hf Hf Hf O O Hf Hf Hf O Hf Hf O Hf Hf O O O O O Hf O O O Hf Hf O Hf O O O Hf O Hf O O O O O O O O Hf O O O O O O Hf Hf Hf O Hf O O O O O Lu O O Lu Ca Lu O O Lu O O Lu O Lu Ca O O O", "tags": "1110001011101001010110000001010001111000110010010101001010110110100101012222112221122111111211222121212111221111211122122111122222122121222111221111111111111111111", "positions_angstrom": [[10.372, 7.196, 11.7], [8.934, 5.313, 9.94], [5.309, 9.709, 10.218], [1.648, 9.165, 5.697], [3.771, 7.743, 5.319], [7.476, 1.032, 5.96], [2.898, 4.077, 16.859], [8.667, 5.42, 8.374], [1.188, 7.052, 14.315], [4.647, 8.163, 14.924], [7.801, 4.405, 13.178], [5.131, 8.196, 6.106], [6.945, 3.767, 10.524], [7.151, 5.95, 8.254], [3.136, 3.356, 7.263], [10.081, 8.374, 10.633], [9.757, 3.975, 6.351], [1.197, 8.222, 15.438], [4.71, 3.02, 7.235], [2.749, 4.466, 11.898], [1.791, 4.246, 9.488], [0.182, 9.459, 6.313], [2.316, 7.725, 6.016], [6.136, 0.165, 7.983], [9.752, 8.157, 5.976], [8.655, 4.036, 7.54], [6.038, 0.501, 6.423], [6.53, 9.379, 13.97], [9.465, 2.635, 5.546], [1.358, 4.556, 11.025], [4.958, 1.707, 6.297], [1.26, 6.576, 5.596], [10.224, 6.617, 6.161], [4.868, 8.347, 10.971], [8.584, 8.273, 15.223], [5.835, 2.694, 10.211], [6.091, 7.362, 11.124], [5.891, 5.716, 7.265], [1.317, 1.88, 8.564], [0.708, 3.971, 7.068], [6.554, 10.41, 9.517], [7.806, 3.319, 14.416], [0.189, 0.71, 8.723], [9.818, 6.382, 7.732], [8.902, 10.188, 12.261], [0.458, 9.828, 7.889], [9.933, 0.17, 5.598], [6.736, 1.332, 10.299], [9.016, 1.282, 6.314], [0.379, 3.582, 11.853], [6.062, 6.858, 6.091], [10.236, 0.483, 10.247], [9.345, 1.273, 7.934], [4.539, 5.926, 8.156], [3.69, 7.686, 10.011], [2.402, 7.455, 7.626], [0.856, 6.088, 11.074], [9.585, 5.311, 5.423], [4.895, 9.38, 13.842], [2.842, 2.637, 16.098], [4.741, 8.423, 7.677], [6.368, 2.906, 15.046], [4.203, 3.921, 12.395], [5.104, 2.772, 8.779], [9.247, 9.742, 10.777], [5.697, 9.625, 5.6], [1.774, 3.389, 8.133], [8.933, 6.722, 12.315], [5.662, 4.224, 6.665], [5.092, 7.635, 17.546], [3.788, 7.325, 8.433], [7.972, 9.658, 9.754], [4.42, 4.503, 23.241], [7.92, 9.756, 23.259], [6.169, 1.839, 22.144], [7.92, 0.724, 21.866], [2.617, 7.322, 19.931], [3.556, 9.877, 19.014], [6.171, 8.461, 23.628], [4.421, 3.25, 21.656], [7.923, 8.505, 21.674], [3.834, 3.26, 13.851], [4.379, 0.326, 14.398], [6.167, 5.65, 23.673], [6.166, 0.404, 23.68], [4.934, 1.864, 17.636], [6.216, 1.888, 20.014], [10.042, 4.749, 16.969], [10.167, 8.554, 16.566], [6.491, 8.348, 16.017], [0.484, 4.884, 19.067], [4.42, 0.723, 21.859], [6.451, 0.598, 18.267], [0.723, 6.855, 19.193], [4.419, 9.757, 23.256], [0.919, 0.724, 21.86], [0.919, 4.504, 23.246], [7.766, 3.386, 19.495], [4.422, 8.503, 21.672], [9.609, 1.082, 17.821], [7.918, 4.503, 23.244], [10.271, 6.696, 17.382], [2.67, 0.407, 23.677], [9.741, 0.041, 16.135], [1.545, 4.792, 16.385], [2.519, 6.179, 14.145], [2.671, 7.093, 22.153], [9.666, 3.211, 23.619], [9.572, 2.358, 19.997], [9.531, 7.279, 20.086], [4.456, 2.849, 19.389], [7.832, 8.404, 19.526], [9.673, 8.463, 23.629], [4.502, 8.248, 19.369], [8.3, 4.833, 18.245], [8.479, 10.203, 18.796], [7.92, 5.978, 21.861], [9.669, 1.842, 22.148], [2.874, 3.833, 18.482], [9.671, 7.094, 22.154], [2.671, 5.652, 23.674], [0.63, 8.797, 18.393], [0.843, 0.968, 18.746], [5.85, 4.29, 19.206], [2.709, 1.938, 20.114], [2.671, 3.212, 23.612], [0.915, 3.251, 21.662], [9.671, 0.406, 23.681], [2.67, 1.84, 22.142], [7.919, 3.251, 21.659], [4.699, 2.77, 11.371], [9.669, 5.652, 23.674], [0.921, 5.976, 21.86], [6.6, 6.304, 15.525], [0.92, 8.502, 21.672], [1.006, 2.952, 19.417], [0.92, 9.758, 23.255], [6.17, 7.094, 22.152], [6.168, 3.209, 23.613], [4.603, 2.033, 15.368], [6.255, 7.074, 19.979], [7.7, 7.718, 17.66], [4.421, 5.976, 21.855], [2.67, 8.464, 23.626], [4.29, 8.886, 12.42], [4.568, 5.993, 14.628], [8.72, 4.174, 15.511], [0.022, 5.928, 14.696], [1.709, 9.957, 19.808], [1.54, 4.009, 14.03], [8.391, 10.377, 14.241], [4.294, 4.84, 16.476], [0.698, 7.819, 12.967], [7.278, 5.69, 11.272], [8.531, 1.994, 13.845], [5.179, 5.163, 12.709], [6.347, 5.834, 17.786], [6.117, 9.567, 19.507], [8.474, 6.193, 14.317], [8.856, 2.648, 11.512], [6.632, 10.307, 16.476], [7.817, 2.107, 17.928], [10.498, 2.898, 17.518]]}, "structure_after_r2SCAN": {"cell_angstrom": [10.5, 10.5, 29.0], "elements": "Si O O O O O Si Si Si O O Si O O O O Si O Si O O Si Si O O O Si O O Si O O Si Si O Si O Si O O Si Si Si O O O O O Si O O O O O O O O O Si O O O Si O Si O Si O O O Si O Hf Hf Hf O O O O O O O O O O O O Hf Hf Hf O O Hf Hf Hf O Hf Hf O Hf Hf O O O O O Hf O O O Hf Hf O Hf O O O Hf O Hf O O O O O O O O Hf O O O O O O Hf Hf Hf O Hf O O O O O Lu O O Lu Ca Lu O O Lu O O Lu O Lu Ca O O O", "tags": "1110001011101001010110000001010001111000110010010101001010110110100101012222112221122111111211222121212111221111211122122111122222122121222111221111111111111111111", "positions_angstrom": [[10.371, 7.167, 11.684], [8.936, 5.298, 9.936], [5.335, 9.656, 10.204], [1.648, 9.165, 5.697], [3.771, 7.743, 5.319], [7.476, 1.032, 5.96], [2.924, 4.064, 16.809], [8.667, 5.42, 8.374], [1.204, 6.989, 14.286], [4.635, 8.111, 14.872], [7.78, 4.359, 13.15], [5.131, 8.196, 6.106], [6.958, 3.708, 10.507], [7.151, 5.95, 8.254], [3.136, 3.356, 7.263], [10.109, 8.355, 10.622], [9.757, 3.975, 6.351], [1.221, 8.144, 15.426], [4.71, 3.02, 7.235], [2.733, 4.367, 11.875], [1.787, 4.249, 9.478], [0.182, 9.459, 6.313], [2.316, 7.725, 6.016], [6.136, 0.165, 7.983], [9.752, 8.157, 5.976], [8.655, 4.036, 7.54], [6.038, 0.501, 6.423], [6.494, 9.353, 13.914], [9.465, 2.635, 5.546], [1.341, 4.515, 11.012], [4.958, 1.707, 6.297], [1.26, 6.576, 5.596], [10.224, 6.617, 6.161], [4.855, 8.318, 10.968], [8.586, 8.227, 15.157], [5.849, 2.637, 10.192], [6.068, 7.333, 11.185], [5.891, 5.716, 7.265], [1.317, 1.88, 8.564], [0.708, 3.971, 7.068], [6.571, 10.363, 9.496], [7.8, 3.273, 14.381], [0.189, 0.71, 8.723], [9.818, 6.382, 7.732], [8.856, 10.156, 12.213], [0.458, 9.828, 7.889], [9.933, 0.17, 5.598], [6.75, 1.278, 10.288], [9.016, 1.282, 6.314], [0.356, 3.539, 11.83], [6.062, 6.858, 6.091], [10.226, 0.47, 10.243], [9.345, 1.273, 7.934], [4.539, 5.926, 8.156], [3.684, 7.664, 10.01], [2.402, 7.455, 7.626], [0.859, 6.048, 11.093], [9.585, 5.311, 5.423], [4.859, 9.344, 13.805], [2.848, 2.619, 16.058], [4.741, 8.423, 7.677], [6.367, 2.851, 15.014], [4.198, 3.842, 12.349], [5.104, 2.772, 8.779], [9.246, 9.708, 10.739], [5.697, 9.625, 5.6], [1.774, 3.389, 8.133], [8.926, 6.696, 12.285], [5.662, 4.224, 6.665], [5.118, 7.588, 17.467], [3.788, 7.325, 8.433], [7.992, 9.605, 9.696], [4.438, 4.463, 23.151], [7.938, 9.715, 23.169], [6.188, 1.798, 22.054], [7.938, 0.683, 21.777], [2.649, 7.283, 19.844], [3.59, 9.825, 18.876], [6.19, 8.421, 23.539], [4.439, 3.21, 21.566], [7.942, 8.464, 21.584], [3.85, 3.221, 13.826], [4.337, 0.276, 14.391], [6.186, 5.61, 23.584], [6.185, 0.364, 23.59], [4.95, 1.8, 17.564], [6.238, 1.829, 19.931], [10.058, 4.705, 16.905], [10.17, 8.498, 16.507], [6.489, 8.295, 15.937], [0.504, 4.834, 18.995], [4.438, 0.682, 21.769], [6.476, 0.542, 18.185], [0.74, 6.807, 19.113], [4.438, 9.717, 23.166], [0.938, 0.684, 21.77], [0.938, 4.464, 23.157], [7.783, 3.332, 19.408], [4.44, 8.462, 21.583], [9.63, 1.035, 17.732], [7.937, 4.462, 23.155], [10.267, 6.65, 17.329], [2.688, 0.367, 23.587], [9.783, -0.01, 16.061], [1.57, 4.784, 16.362], [2.528, 6.111, 14.089], [2.69, 7.052, 22.064], [9.685, 3.171, 23.53], [9.586, 2.313, 19.912], [9.547, 7.223, 20.004], [4.477, 2.798, 19.305], [7.856, 8.348, 19.43], [9.691, 8.423, 23.54], [4.528, 8.201, 19.269], [8.318, 4.782, 18.179], [8.509, 10.142, 18.708], [7.939, 5.938, 21.771], [9.687, 1.801, 22.058], [2.907, 3.806, 18.431], [9.69, 7.054, 22.065], [2.69, 5.611, 23.584], [0.645, 8.75, 18.325], [0.846, 0.917, 18.686], [5.872, 4.226, 19.116], [2.73, 1.876, 20.024], [2.689, 3.171, 23.522], [0.934, 3.21, 21.573], [9.689, 0.366, 23.591], [2.688, 1.8, 22.053], [7.938, 3.211, 21.569], [4.712, 2.678, 11.356], [9.688, 5.611, 23.585], [0.94, 5.935, 21.77], [6.603, 6.255, 15.447], [0.939, 8.461, 21.583], [1.025, 2.903, 19.328], [0.938, 9.718, 23.165], [6.189, 7.053, 22.063], [6.187, 3.169, 23.524], [4.599, 1.983, 15.335], [6.274, 7.025, 19.897], [7.72, 7.661, 17.576], [4.44, 5.936, 21.766], [2.688, 8.423, 23.537], [4.236, 8.886, 12.386], [4.587, 5.928, 14.54], [8.719, 4.123, 15.47], [0.035, 5.865, 14.667], [1.754, 9.908, 19.71], [1.543, 3.927, 13.982], [8.373, 10.33, 14.203], [4.326, 4.814, 16.435], [0.69, 7.779, 12.962], [7.255, 5.639, 11.257], [8.535, 1.951, 13.823], [5.173, 5.093, 12.62], [6.356, 5.773, 17.697], [6.144, 9.514, 19.428], [8.494, 6.146, 14.273], [8.854, 2.583, 11.468], [6.69, 10.257, 16.399], [7.836, 2.052, 17.845], [10.525, 2.847, 17.431]]}, "run_times": ["melt and quench of 2 cells with the learned potential PET-MAD, 64 runs (163 atoms): 2,431 to 6,362 s each on 4 vCPUs (AMD EPYC, Intel Xeon).", "r²SCAN relaxation, 128 runs (163 atoms): 152 to 1,458 s each on 16 vCPUs (AMD EPYC, Intel Xeon).", "HSE06 single point, 4 runs (163 atoms): 861 to 1,273 s each on 16 vCPUs (AMD EPYC, Intel Xeon)."]}